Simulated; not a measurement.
{"formula": "KMo3O9", "space_group": "C2/m", "property": "relaxed structure and ground state", "method": {"name": "r²SCAN", "program": "dft", "in_general": "The crystal is relaxed with density functional theory in a plane-wave PAW code, using r²SCAN, a meta-GGA functional, with spin. DFT starts from a learned potential's guess (PET-MAD or PET-OMat) where that lies near the starting structure, and from the starting structure too where the guess goes far. A few collinear magnetic orders are tried wherever a moment survives, and the relaxation keeps the starting symmetry unless such an order lowers it. All this is at 0 K, for perfectly ordered crystals, without zero-point energy, spin–orbit coupling, a Hubbard U or long-range dispersion forces."}, "structure": {"cell": {"a": 14.605, "b": 7.658, "c": 6.397, "beta": 92.57}, "sites": [["K", "4i", 0.1896, 0, 0.8379], ["Mo", "4i", 0.3765, 0, 0.3617], ["Mo", "8j", 0.0602, 0.2402, 0.2663], ["O", "4g", 0, 0.2408, 0], ["O", "4i", 0.0384, 0, 0.2955], ["O", "4i", 0.2755, 0, 0.4841], ["O", "4i", 0.3481, 0, 0.1012], ["O", "4i", 0.461, 0, 0.6951], ["O", "8j", 0.0829, 0.2632, 0.5865], ["O", "8j", 0.17, 0.2373, 0.1988]], "relaxed_in": "r²SCAN", "starting_structure": "a measured one from the Crystallography Open Database", "before_relaxation": {"space_group": "C2/m", "cell": {"a": 14.299, "b": 7.737, "c": 6.394, "beta": 92.62}, "sites": [["K", "4i", 0.183, 0, 0.8351], ["Mo", "4i", 0.377, 0, 0.3594], ["Mo", "8j", 0.0601, 0.2396, 0.269], ["O", "4g", 0, 0.2415, 0], ["O", "4i", 0.0401, 0, 0.2951], ["O", "4i", 0.2739, 0, 0.4824], ["O", "4i", 0.3473, 0, 0.0967], ["O", "4i", 0.4615, 0, 0.6897], ["O", "8j", 0.0835, 0.2622, 0.5911], ["O", "8j", 0.1726, 0.2412, 0.2037]]}}, "values": {"volume_Å3_per_atom": 13.74, "density_g_per_cm3": 4.38, "formation_energy_eV_per_atom": -2.158, "cohesive_energy_eV_per_atom": 5.49, "band_gap_eV": 0.74, "least_direct_gap_eV": 0.76, "magnetic_order": "none"}, "measured": ["Measured at an unlisted temperature: a = 14.299 Å, b = 7.737 Å, c = 6.394 Å and β = 92.62° (Zeitschrift für Naturforschung B 32, 365, 1977; COD 7221173). The relaxed volume is 1.1% larger. In the measured cell, the relaxed fractional coordinates put every atom within 0.10 Å of its measured place."], "notes_on_the_results": {"notes": ["Relaxed KMo₃O₉: space group C2/m, 26 atoms in the primitive cell, 13.74 Å³ per atom, 4.38 g/cm³", "Neighbours: K has 9 O (8 at 2.64 to 2.97 and 1 at 3.40 Å) [2 more O at 3.52 Å]. Mo1 has 6 O (2 at 1.70, 2 at 1.93 and 2 at 2.42 Å, the nearest two 106° apart) [MoO₆ octahedron, uneven bonds, angles 71 to 106°]. Mo2 has 6 O (5 at 1.68 to 2.07 and 1 at 2.34 Å) [MoO₆ octahedron, uneven bonds, angles 73 to 101°]. O1 has 2 Mo at 1.88 Å (180° apart). O2 has 2 Mo at 1.88 Å (157° apart) and 1 K at 3.40 Å. O3 and O4 have 1 Mo at 1.70 Å and 1 K at 2.64 to 2.80 Å. O5 has 4 Mo (2 at 2.03 and 2 at 2.42 Å, the nearest two 157° apart). O6 has 3 Mo (1 at 1.93, 1 at 2.07 and 1 at 2.34 Å, the nearest two 107° apart) and 1 K at 2.97 Å. O7 has 1 Mo at 1.68 Å and 2 K at 2.89 and 2.96 Å. The shortest Mo–Mo distance is 3.21 Å and K–Mo 3.86 Å.", "Formation energy: −2.158 eV per atom, from bcc K (space group Im-3m), bcc Mo (space group Im-3m) and O₂ molecules.", "Magnetism: no moments. No lower state came from starting with parallel or opposed spins.", "Band gap (r²SCAN): 0.74 eV, indirect, from the zone-boundary point k = (0.5, 0.5, 0) to a point near k = (0.25, 0.5, −0.3). The least direct gap is 0.76 eV, at the zone-boundary point k = (0.5, 0.5, 0). Here k is in the reciprocal axes of the conventional cell."]}, "run_times": {"this_calculation": ["The learned potential PET-MAD, first guess at the structure, which DFT may not use (26 atoms): 11 s on 4 vCPUs (Intel Xeon).", "r²SCAN single point, 2 runs (26 atoms): 9 s (120 k-points) and 11 s (30 k-points, spin-polarised) on 16 vCPUs.", "r²SCAN single point, 2 runs (26 atoms, 24 k-points, light settings): 8 s and 22 s (spin-polarised) on 4 vCPUs (AMD EPYC).", "r²SCAN relaxation (26 atoms, 30 k-points, 7 steps): 12 s on 16 vCPUs (AMD EPYC).", "r²SCAN single point with band energies, 2 runs (26 atoms, 70 k-points): 15 s (bands at 118 k-points) and 19 s (bands at 53 k-points) on 16 vCPUs.", "Together these used 20 vCPU-minutes."]}}